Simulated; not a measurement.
{"formula": "NaLaTi2O6", "space_group": "Pmn2_1", "property": "band gap", "method": {"name": "HSE06, without phonons or spin–orbit coupling, but for the values that name the coupling", "program": "dft", "known_error": "In our tests on 25 oxides of early transition metals to which it gave 2 to 4 eV, HSE06 missed the measured gap, mostly an edge of absorption, by 0.4 eV on average, and was usually too wide."}, "notes": ["Coordinates of k are in the reciprocal axes of the conventional cell."], "values": {"band_gap_eV": 3.68, "gap_type": "indirect", "valence_top_at": "zone-boundary point k = (0, 0.5, 0.5)", "conduction_bottom_at": "Γ", "least_direct_gap_eV": 3.74, "least_direct_gap_at": "Γ", "band_gap_with_spin_orbit_eV": 3.67}, "structure": {"cell": {"a": 7.712, "b": 5.481, "c": 5.455}, "sites": [["Na", "2a", 0, 0.2332, 0], ["La", "2a", 0, 0.7258, 0.4937], ["Ti", "4b", 0.2481, 0.2456, 0.4925], ["O", "2a", 0, 0.2581, 0.5622], ["O", "2a", 0, 0.7585, 0.9439], ["O", "4b", 0.2199, 0.971, 0.2835], ["O", "4b", 0.2192, 0.4736, 0.2306]], "relaxed_in": "r²SCAN", "starting_structure": "a calculated one from the Alexandria database"}, "ground_state": {"method": "r²SCAN", "program": "dft", "energy_above_hull_meV_per_atom": 23, "band_gap_eV": 2.58, "magnetic_order": "none"}, "notes_on_the_results": {"notes": ["The gap with spin–orbit coupling is HSE06's, less the 0.01 eV that the coupling takes from the gap in r²SCAN on this structure.", "The remaining notes are on the crystal's structure and ground state.", "The crystal lies 23 meV per atom above another structure of this formula, one from our own calculations in space group Pmc2_1."]}, "run_times": {"this_property": ["HSE06 single point with band energies (20 atoms, 54 k-points, bands at 7 k-points): 65 s on 16 vCPUs (Intel Xeon).", "r²SCAN+SOC single point with band energies (20 atoms, 36 k-points, with a search for the band edges over many further k-points): 86 s on 16 vCPUs (Intel Xeon).", "Together these used 40 vCPU-minutes.", "Of these, the runs added for a study of the band edges with spin–orbit coupling (methods run: r²SCAN+SOC) used 23 vCPU-minutes.", "A calculation may also rest on runs that weren't added for it."]}}